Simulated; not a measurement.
{"series": "on α-cristobalite SiO₂(101) with 4.9 single silanols per nm²: first SiH₂(NHtBu)₂ binds at O–H and loses NHtBu as tBuNH₂; and in this step the radical R takes a hydrogen from the grafted group's central atom", "what_changes": "the radical R", "about": "These values are gathered from the members' own records, and the series may have further members that aren't given here. A pair of members is compared in the methods that have both. The methods disagree on it if two put it in opposite orders, each by more than any stated margin, and it's otherwise too close to tell if one is within that margin. Signs are counted likewise. A percentage is null where the mean size is within the margin. Agreement between methods doesn't show that they're right.", "quantities": [{"quantity": "the largest rise on the whole way from the reactants to the products, any desorption included, in eV", "methods_and_checks": ["Plane-wave PAW DFT on slabs in VASP 6.6.1, with no zero-point terms. A learned potential proposed the structures, r²SCAN+rVV10 converged them, and any other method is a single point on those. This sort of step hasn't been checked against measurements. Where 17 of our saddles' energies from the gas were set against experiments, mostly for small molecules on silicon and metals, r²SCAN+rVV10 was off by 0.38 eV on average (70% of their mean size), and too low in 16. On the same structures the error was 0.30 eV (55%) in rev-vdW-DF2, 0.28 eV (51%) in RPBE. These checks, and any counts of repeated searches, are from calculations in our DFT code, another code. On our DFT code's structures for 81 cases, VASP's barriers and energies differed from that code's by a mean 0.016 eV in r²SCAN+rVV10 (1.4% of their mean size), by 0.009 eV or less in HSE06-D3(BJ) and RPBE (under 1%), and by 0.031 eV in rev-vdW-DF2 (3%). In the 38 quickest of 64 cases that were repeated whole, r²SCAN+rVV10's values differed by a median 0.013 eV (1%). But three of those searches ended with another path or site, and had values up to fourfold, or 1.5 eV, apart. RPBE has no dispersion term, so can put a state that dispersion binds, as it does a large adsorbed molecule, far too high. The methods' agreement is therefore also counted without it. A value “on a cluster” is a hybrid's on the slab, corrected to the named method on a cluster that is cut from it, and so isn't independent of that hybrid's."], "members": [{"member": "H", "note": "No saddle was found. Its radical was aimed by rule, with no wider search.", "r²SCAN+rVV10": 0.06, "CCSD(T) on a cluster": 0.06, "HSE06-D3(BJ)": 0.08, "rev-vdW-DF2": 0.06, "RPBE": 0.0, "ωB97M-V on a cluster": 0.06}, {"member": "NH₂", "note": "Its own record lists a doubt. Its radical was aimed by rule, with no wider search. It takes a hydrogen bond from an OH at the path's start, but not at its top saddle.", "r²SCAN+rVV10": 0.66, "CCSD(T) on a cluster": 0.63, "HSE06-D3(BJ)": 0.62, "rev-vdW-DF2": 0.62, "RPBE": 0.14, "ωB97M-V on a cluster": 0.61}, {"member": "O", "note": "No saddle was found. Its radical was aimed by rule, with no wider search.", "r²SCAN+rVV10": 0.22, "HSE06-D3(BJ)": 0.16, "rev-vdW-DF2": 0.27, "RPBE": 0.09}, {"member": "OH", "note": "No saddle was found. Its radical was aimed by rule, with no wider search.", "r²SCAN+rVV10": 0.17, "CCSD(T) on a cluster": 0.11, "HSE06-D3(BJ)": 0.16, "rev-vdW-DF2": 0.16, "RPBE": 0.05, "ωB97M-V on a cluster": 0.1}], "agreement": {"margin": 0.03, "all methods but CCSD(T) on a cluster and RPBE and ωB97M-V on a cluster": {"on_each_member's_sign": {"agree": 4, "disagree": 0}, "on_each_pair's_order": {"agree": 5, "disagree": 0, "too_close_to_tell": 1}}, "all methods": {"on_each_member's_sign": {"agree": 3, "disagree": 0, "too_close_to_tell": 1}, "on_each_pair's_order": {"agree": 5, "disagree": 0, "too_close_to_tell": 1}}, "HSE06-D3(BJ) against r²SCAN+rVV10": {"on_each_member's_sign": {"agree": 4, "disagree": 0}, "on_each_pair's_order": {"agree": 5, "disagree": 0, "too_close_to_tell": 1}, "mean_difference": -0.0225, "mean_absolute_difference_as_percent_of_the_mean_size": 11.7, "mean_absolute_difference_in_changes_between_members_as_percent_of_their_mean_size": 14.6}, "rev-vdW-DF2 against r²SCAN+rVV10": {"on_each_member's_sign": {"agree": 4, "disagree": 0}, "on_each_pair's_order": {"agree": 6, "disagree": 0}, "mean_difference": 0.0, "mean_absolute_difference_as_percent_of_the_mean_size": 9.0, "mean_absolute_difference_in_changes_between_members_as_percent_of_their_mean_size": 15.1}, "RPBE against r²SCAN+rVV10": {"on_each_member's_sign": {"agree": 3, "disagree": 0, "too_close_to_tell": 1}, "on_each_pair's_order": {"agree": 6, "disagree": 0}, "mean_difference": -0.208, "mean_absolute_difference_as_percent_of_the_mean_size": 74.8, "mean_absolute_difference_in_changes_between_members_as_percent_of_their_mean_size": 75.1}, "CCSD(T) on a cluster against r²SCAN+rVV10": {"on_each_member's_sign": {"agree": 3, "disagree": 0}, "on_each_pair's_order": {"agree": 3, "disagree": 0}, "mean_difference": -0.03, "mean_absolute_difference_as_percent_of_the_mean_size": 10.1, "mean_absolute_difference_in_changes_between_members_as_percent_of_their_mean_size": 10.0}, "ωB97M-V on a cluster against r²SCAN+rVV10": {"on_each_member's_sign": {"agree": 3, "disagree": 0}, "on_each_pair's_order": {"agree": 3, "disagree": 0}, "mean_difference": -0.04, "mean_absolute_difference_as_percent_of_the_mean_size": 13.5, "mean_absolute_difference_in_changes_between_members_as_percent_of_their_mean_size": 11.7}}}, {"quantity": "the reaction energy, in eV", "methods_and_checks": ["Plane-wave PAW DFT on slabs in VASP 6.6.1, with no zero-point terms. A learned potential proposed the structures, r²SCAN+rVV10 converged them, and any other method is a single point on those. This sort of step hasn't been checked against measurements. Where 17 of our saddles' energies from the gas were set against experiments, mostly for small molecules on silicon and metals, r²SCAN+rVV10 was off by 0.38 eV on average (70% of their mean size), and too low in 16. On the same structures the error was 0.30 eV (55%) in rev-vdW-DF2, 0.28 eV (51%) in RPBE. These checks, and any counts of repeated searches, are from calculations in our DFT code, another code. On our DFT code's structures for 81 cases, VASP's barriers and energies differed from that code's by a mean 0.016 eV in r²SCAN+rVV10 (1.4% of their mean size), by 0.009 eV or less in HSE06-D3(BJ) and RPBE (under 1%), and by 0.031 eV in rev-vdW-DF2 (3%). In the 38 quickest of 64 cases that were repeated whole, r²SCAN+rVV10's values differed by a median 0.013 eV (1%). But three of those searches ended with another path or site, and had values up to fourfold, or 1.5 eV, apart. RPBE has no dispersion term, so can put a state that dispersion binds, as it does a large adsorbed molecule, far too high. The methods' agreement is therefore also counted without it. A value “on a cluster” is a hybrid's on the slab, corrected to the named method on a cluster that is cut from it, and so isn't independent of that hybrid's."], "members": [{"member": "H", "note": "Its radical was aimed by rule, with no wider search.", "r²SCAN+rVV10": -0.63, "CCSD(T) on a cluster": -0.49, "HSE06-D3(BJ)": -0.53, "rev-vdW-DF2": -0.78, "RPBE": -0.74, "ωB97M-V on a cluster": -0.46}, {"member": "NH₂", "note": "Its own record lists a doubt. Its radical was aimed by rule, with no wider search. It takes a hydrogen bond from an OH at the path's start, but not at its top saddle.", "r²SCAN+rVV10": -0.77, "CCSD(T) on a cluster": -0.69, "HSE06-D3(BJ)": -0.87, "rev-vdW-DF2": -0.95, "RPBE": -0.92, "ωB97M-V on a cluster": -0.74}, {"member": "O", "note": "Its radical was aimed by rule, with no wider search.", "r²SCAN+rVV10": -0.67, "HSE06-D3(BJ)": -0.59, "rev-vdW-DF2": -0.77, "RPBE": -0.8}, {"member": "OH", "note": "Its radical was aimed by rule, with no wider search.", "r²SCAN+rVV10": -1.23, "CCSD(T) on a cluster": -1.14, "HSE06-D3(BJ)": -1.28, "rev-vdW-DF2": -1.44, "RPBE": -1.39, "ωB97M-V on a cluster": -1.14}], "agreement": {"margin": 0.03, "all methods but CCSD(T) on a cluster and RPBE and ωB97M-V on a cluster": {"on_each_member's_sign": {"agree": 4, "disagree": 0}, "on_each_pair's_order": {"agree": 5, "disagree": 0, "too_close_to_tell": 1}}, "all methods": {"on_each_member's_sign": {"agree": 4, "disagree": 0}, "on_each_pair's_order": {"agree": 5, "disagree": 0, "too_close_to_tell": 1}}, "HSE06-D3(BJ) against r²SCAN+rVV10": {"on_each_member's_sign": {"agree": 4, "disagree": 0}, "on_each_pair's_order": {"agree": 6, "disagree": 0}, "mean_difference": 0.0075, "mean_absolute_difference_as_percent_of_the_mean_size": 10.0, "mean_absolute_difference_in_changes_between_members_as_percent_of_their_mean_size": 38.4}, "rev-vdW-DF2 against r²SCAN+rVV10": {"on_each_member's_sign": {"agree": 4, "disagree": 0}, "on_each_pair's_order": {"agree": 5, "disagree": 0, "too_close_to_tell": 1}, "mean_difference": -0.16, "mean_absolute_difference_as_percent_of_the_mean_size": 19.4, "mean_absolute_difference_in_changes_between_members_as_percent_of_their_mean_size": 18.9}, "RPBE against r²SCAN+rVV10": {"on_each_member's_sign": {"agree": 4, "disagree": 0}, "on_each_pair's_order": {"agree": 6, "disagree": 0}, "mean_difference": -0.137, "mean_absolute_difference_as_percent_of_the_mean_size": 16.7, "mean_absolute_difference_in_changes_between_members_as_percent_of_their_mean_size": 8.9}, "CCSD(T) on a cluster against r²SCAN+rVV10": {"on_each_member's_sign": {"agree": 3, "disagree": 0}, "on_each_pair's_order": {"agree": 3, "disagree": 0}, "mean_difference": 0.103, "mean_absolute_difference_as_percent_of_the_mean_size": 11.8, "mean_absolute_difference_in_changes_between_members_as_percent_of_their_mean_size": 10.0}, "ωB97M-V on a cluster against r²SCAN+rVV10": {"on_each_member's_sign": {"agree": 3, "disagree": 0}, "on_each_pair's_order": {"agree": 3, "disagree": 0}, "mean_difference": 0.0967, "mean_absolute_difference_as_percent_of_the_mean_size": 11.0, "mean_absolute_difference_in_changes_between_members_as_percent_of_their_mean_size": 23.3}}}]}